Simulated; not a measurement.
{"formula": "Tb4PdGa12", "space_group": "Im-3m", "property": "plasma frequency and Fermi velocity", "method": {"name": "r²SCAN", "program": "Our DFT code and BoltzTraP2 26.3.1", "known_error": "In our tests on 28 metals, its plasma frequencies missed the measured ones by 13% in the median and were mostly too high, most of all in the magnets Fe and FeSn, at 1.7 and 2.6 times the measured."}, "notes": ["BoltzTraP2 interpolated the bands from 3107 irreducible k-points. The sums over the Fermi surface are at 300 K, without spin–orbit coupling. The plasma frequency is Drude's, unscreened. All electrons are taken to have one mean free path λ, which isn't calculated. Correlations that make electrons heavier are left out.", "The remaining notes are on the crystal's structure and ground state.", "Tb is calculated as trivalent, with its 4f electrons held in the core, so their moment and levels are left out. Its PAW file is pslibrary's, regenerated with an added f projector that was set by agreement with VASP."], "values": {"plasma_frequency_eV": 3.58, "rms_fermi_velocity_1e5_m_per_s": 6.53, "resistivity_times_mean_free_path_1e-16_ohm_m2": 26.9}, "structure": {"cell": {"a": 8.578}, "sites": [["Tb", "8c", 0.25, 0.25, 0.25], ["Pd", "2a", 0, 0, 0], ["Ga", "12d", 0.25, 0, 0.5], ["Ga", "12e", 0.2975, 0, 0]], "relaxed_in": "r²SCAN", "starting_structure": "a calculated one from the Materials Project"}, "ground_state": {"method": "r²SCAN", "program": "our DFT code", "energy_above_hull_meV_per_atom": 0, "magnetic_order_without_4f_moments": "none"}, "notes_on_the_results": {"notes": ["On their own k-mesh, these sums have 0.21 states per eV and atom at the Fermi level."]}, "run_times": {"this_property": ["Our DFT code, r²SCAN single point with band energies (17 atoms, 6×6×6 k-mesh, bands at 20 k-points): 22 s on 4 vCPUs (Intel Xeon).", "Our DFT code, r²SCAN single point with band energies, 13 runs (17 atoms, 6×6×6 k-mesh): from 11 s (bands at 35 k-points) to 1.8 min (bands at 1,553 k-points) on 16 vCPUs (AMD EPYC), summing to 9.4 min.", "BoltzTraP2, band interpolation and Boltzmann transport, 7 runs (17 atoms, 6 bands): from 5 s (20 irreducible k-points) to 2.7 min (3,107 irreducible k-points) on 4 vCPUs (Intel Xeon), summing to 3.8 min.", "Together these used 2.8 vCPU-hours."]}}